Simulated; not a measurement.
{"formula": "Ca2RhH5", "space_group": "I4mm", "property": "orbital make-up of the electronic states", "method": {"name": "r²SCAN, with Löwdin's projections of the states", "program": "our DFT code", "known_error": "In our tests on 61 crystals, our DFT code and VASP agreed within 0.05 eV on a centre and 1 point on a share nine times in ten, but another choice of orbitals often changes a share by 10 to 60% of itself, and typically moves a centre by 0.1 eV, or by 0.3 for an early metal's d and 0.7 for a metal's p."}, "notes": ["Our DFT code projects the states on free atoms' orbitals, made orthogonal by Löwdin's method, and our own script averages over energy, so counts and shares are approximate.", "A shell's centre is the mean energy of the middle 80% of its filled states, over all its element's atoms, and its marks are the means around their 10% and 90% points. Its count includes its share of the bonds, so a formally empty shell has one too.", "Energies are from the valence-band top, and states are counted down to −12 eV. A shell may have gaps between its marks, so its centre is a mean and needn't be a level. Weight in a distant band can pull a mark far out, and the centre too.", "The shares of the highest filled and the lowest empty state are means over any states that are degenerate with them. Those within 0.3 eV can differ, since a flatter band nearby can outweigh that state.", "The rest of the states lies in shells that aren't named, such as most elements' outer s, or in no orbital, as between the atoms. Most metals' empty p shells aren't projected on, so their neighbours' counts and shares take in part of that weight.", "The empty d shell of Ca is projected on for the shares, and not for the counts.", "The d shell of Ca is wide enough to take in part of the neighbours' states, so its weight in the filled states can be too high."], "structure": {"cell": {"a": 5.036, "c": 7.345}, "sites": [["Ca", "4b", 0, 0.5, 0], ["Rh", "2a", 0, 0, 0.2426], ["H", "2a", 0, 0, 0.0021], ["H", "8c", 0.2332, 0.2332, 0.257]], "relaxed_in": "r²SCAN", "starting_structure": "a calculated one, made by putting other elements into a structure from the Materials Project or the Crystallography Open Database and relaxing it with the learned potential PET-OMat"}, "values": {"filled_shells": {"Rh 4d": {"electrons_per_atom": 8.6, "centre_eV": -2.97, "lower_mark_eV": -5.9, "upper_mark_eV": -1.5}, "H 1s": {"electrons_per_atom": 1.4, "centre_eV": -4.63, "lower_mark_eV": -6.7, "upper_mark_eV": -2.1}}, "shares_within_0.3_eV_of_the_valence_band_top_percent": {"Rh 4d": 36, "Ca 3d": 23, "H 1s": 23, "the rest": 18}, "shares_within_0.3_eV_of_the_conduction_band_bottom_percent": {"Ca 3d": 36, "Rh 4d": 30, "H 1s": 17, "the rest": 17}, "shares_of_the_highest_filled_state_percent": {"Rh 4d": 45, "H 1s": 29, "Ca 3d": 10, "the rest": 16}, "shares_of_the_lowest_empty_state_percent": {"Rh 4d": 29, "Ca 3d": 26, "H 1s": 21, "the rest": 24}}, "ground_state": {"method": "r²SCAN", "program": "our DFT code", "energy_above_hull_meV_per_atom": 0, "magnetic_order": "none"}, "notes_on_the_results": {"notes": ["The remaining notes are on the crystal's structure and ground state.", "At its size, the gap in r²SCAN is typically 20 to 40% too narrow, by our tests, and can be under half the real one."]}, "run_times": {"this_property": ["Our DFT code, r²SCAN single point with density of states, 2 runs (8 atoms, 8×8×8 k-mesh, 15×15×15 k-mesh for the density of states): 9 to 12 s each on 16 vCPUs (AMD EPYC).", "Of these, the runs added for the analysis of the shells (methods run: r²SCAN) used 3.2 vCPU-minutes.", "Of these, the runs added for the analysis of the band edges (methods run: r²SCAN) used 2.4 vCPU-minutes.", "A calculation may also rest on runs that weren't added for it."]}}